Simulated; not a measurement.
{"material": "Zr₃Ga₂ on c-BN(110)", "family": "contacts to nitride semiconductors", "design": {"semiconductor": "c-BN", "face": "(110)", "contact": "Zr3Ga2"}, "name": "Zr₃Ga₂ on c-BN(110)", "semiconductor": "c-BN", "semiconductor_face": "(110)", "contact": "Zr3Ga2", "contact_structure": "relaxed from COD 1522710", "contact_space_group": "P4/mbm", "spin": "none, so any magnetic order is left out", "terminating_element": null, "segregated_element": null, "method": "Periodic cells of alternating semiconductor and contact, each with two interfaces and its own orientation of the contact, which takes the strain. The learned potential PET-MAD chose each cell's endings and arrangement. Our DFT code then relaxed all but the semiconductor's middle in r²SCAN (PAW, 480 eV). A barrier joins r²SCAN's Fermi level to the bulk's HSE06 band edges through the electrostatic potential in that middle, with spin–orbit coupling in the valence edge. It and the interface energy are means of the cell's two interfaces. The interface energy is against the bulk semiconductor and the strained contact, whose strain energy is the learned potential's, at the chemical potentials given, which are in the middle of any range that is left free, and against the pure element for any added atoms. That with no reservoir has each cell at the potentials that favour it least, of those that the two crystals allow. A relaxation has settled once its forces are under 0.12 eV/Å and the next step promises under 0.03 eV, or once they are under 0.35 eV/Å and two steps have gained under 0.03 eV.", "check_against_measurements": {"summary": "This method failed its comparison with measurements on such contacts. Against published electron barriers of 13 contacts on GaN and AlN, it was 1.16 eV off (root mean square), though studies of n-type and p-type layers differ by more than that among themselves. Within one study, the difference between two contacts was 1.00 eV off, which is worse than the 0.42 eV of predicting none. AlGaN₂, BN, most compounds and interface energies are unchecked. That comparison came before the search was made to favour stoichiometric faces, and a rerun of most of its cases was still worse than predicting none. The calculated gaps of GaN and AlN are 3.15 and 5.61 eV, against a measured 3.43 (Liu et al., MRS Proceedings) and 6.02 (Physical Review B 82, 075208, 2010). So these values are this method's, and aren't known to be a real contact's.", "properties": {}}, "notes": ["every interface is clean and at 0 K; the search lets the outer 3 to 4 Å of each crystal mix, which for a reactive metal can take up most or all of the contact, as that may be only 11 Å thick", "the search is short and can miss the lowest arrangement, and the barriers have no image lowering or band bending", "the k-mesh is shifted to leave out the zone's centre, so states at a band's very edge aren't sampled; a negative barrier means that the Fermi level lies in the band, and its size is rough", "VASP supplied the band edges' small steps from the k-mesh to the true extrema, and the spin–orbit shift", "in choosing the cells, any more or less N than a stoichiometric face has was priced at whichever end of the semiconductor's range of chemical potentials favours it least"], "electron_barrier_eV": 2.88, "hole_barrier_eV": 2.9, "hse06_band_gap_eV": 5.78, "interface_energy_J_per_m2": 2.71, "interface_energy_with_no_reservoir_J_per_m2": 3.19, "values_are": "means over the cells", "cells_without_a_result": 0, "barrier_standard_error_eV": 0.16, "barrier_standard_error_is": "from the 0.27 eV by which such a contact's cells usually scatter", "chemical_potentials_against_the_elements_eV": {"B": -1.32, "N": -1.32, "Zr": -0.52, "Ga": -0.78}, "cells": [{"contact_face": "(100)", "contact_strains_percent": [4.6, -2.5], "area_angstrom2": 55.4, "formula": "B85Ga12N86Zr22", "electron_barrier_eV": 2.93, "hole_barrier_eV": 2.85, "interface_energy_J_per_m2": 2.66, "k_mesh": [4, 4, 1], "largest_force_eV_per_angstrom": 0.18, "relaxation_settled": true, "thickest_mixed_layer_angstrom": 0.1, "contact_atoms": 34, "contact_atoms_over_3.6_angstrom_from_the_semiconductors": 17, "structure_from_the_learned_potential": {"lattice_angstrom": [[0.0, 7.227, 0.0], [-7.665, 0.0, 0.0], [-1.225, 1.808, 31.692]], "species": ["Ga", "Ga", "Zr", "Zr", "Ga", "Ga", "Zr", "Zr", "Zr", "Zr", "N", "B", "N", "N", "N", "N", "N", "N", "B", "B", "B", "B", "B", "N", "B", "N", "N", "N", "B", "B", "B", "B", "B", "N", "N", "B", "N", "N", "B", "B", "N", "N", "B", "N", "B", "N", "B", "N", "N", "B", "N", "N", "B", "B", "B", "N", "B", "B", "N", "N", "N", "N", "N", "N", "N", "B", "B", "B", "B", "B", "B", "N", "N", "N", "N", "N", "N", "B", "B", "B", "B", "B", "B", "N", "N", "N", "N", "N", "N", "B", "B", "B", "B", "B", "B", "N", "N", "N", "N", "N", "N", "B", "B", "B", "B", "B", "B", "N", "N", "N", "N", "N", "N", "B", "B", "B", "B", "B", "B", "N", "N", "N", "N", "N", "N", "B", "B", "B", "B", "B", "B", "N", "N", "B", "B", "B", "B", "N", "B", "B", "N", "N", "N", "B", "B", "N", "N", "N", "B", "B", "N", "N", "N", "B", "B", "N", "B", "N", "B", "B", "B", "N", "N", "B", "N", "N", "B", "B", "B", "B", "B", "N", "N", "N", "N", "N", "N", "B", "B", "N", "Zr", "Zr", "B", "Zr", "Zr", "Ga", "Ga", "Zr", "Zr", "Ga", "Ga", "Zr", "Zr", "Zr", "Zr", "Ga", "Ga", "Zr", "Zr", "Ga", "Ga", "Zr", "Zr", "Zr", "Zr"], "cartesian_positions_angstrom": [[-4.236, 3.123, -13.066], [-4.191, 6.783, -12.956], [-1.392, 3.292, -12.198], [-1.381, 6.682, -12.14], [-5.965, 3.092, -11.268], [-6.005, 6.804, -11.232], [-3.749, 4.783, -10.685], [-3.636, 1.408, -10.657], [-7.648, 4.953, -10.038], [-0.264, 1.511, -10.023], [-2.385, 3.011, -9.953], [-2.485, 3.639, -8.488], [-3.845, 0.831, -8.383], [-3.832, 4.496, -8.376], [-6.43, 0.869, -8.252], [-1.228, 4.493, -8.241], [-6.389, 4.48, -8.225], [-1.274, 0.832, -8.214], [-7.67, 0.016, -8.137], [-5.143, 0.153, -8.135], [-2.557, 0.126, -8.114], [-7.644, 3.634, -8.12], [-5.101, 3.79, -8.114], [-2.551, 2.681, -7.091], [-3.823, 5.401, -7.071], [-5.106, 6.303, -7.072], [-5.107, 2.68, -7.077], [-2.559, 6.282, -7.06], [-3.822, 1.828, -7.046], [-1.269, 5.382, -7.014], [-6.393, 1.792, -6.995], [-1.282, 1.794, -6.981], [-6.394, 5.415, -6.992], [-7.668, 6.272, -6.987], [0.006, 2.652, -6.978], [-2.555, 3.603, -5.764], [-3.836, 4.51, -5.775], [-3.826, 0.908, -5.772], [-5.102, 0.005, -5.725], [-2.558, -0.006, -5.718], [-6.38, 0.893, -5.733], [-1.282, 4.5, -5.739], [-5.105, 3.612, -5.723], [-1.288, 0.889, -5.72], [-7.666, -0.005, -5.706], [-6.384, 4.504, -5.732], [-0.005, 3.604, -5.704], [-5.108, 6.32, -4.477], [-2.564, 2.707, -4.48], [-3.829, 5.417, -4.47], [-2.554, 6.316, -4.474], [-5.114, 2.699, -4.478], [-3.83, 1.808, -4.462], [-1.276, 5.41, -4.462], [-6.392, 1.8, -4.451], [-7.666, 6.32, -4.463], [-1.282, 1.812, -4.451], [-6.388, 5.416, -4.453], [0.003, 2.706, -4.46], [-1.278, 4.517, -3.194], [-1.278, 0.903, -3.194], [-6.387, 4.517, -3.194], [-6.387, 0.903, -3.194], [-3.832, 4.517, -3.194], [-3.832, 0.903, -3.194], [0.0, 0.0, -3.194], [0.0, 3.613, -3.194], [-5.11, 0.0, -3.194], [-5.11, 3.613, -3.194], [-2.555, 0.0, -3.194], [-2.555, 3.613, -3.194], [0.0, 6.323, -1.916], [0.0, 2.71, -1.916], [-5.11, 6.323, -1.916], [-5.11, 2.71, -1.916], [-2.555, 6.323, -1.916], [-2.555, 2.71, -1.916], [-6.387, 1.807, -1.916], [-6.387, 5.42, -1.916], [-3.832, 1.807, -1.916], [-3.832, 5.42, -1.916], [-1.278, 1.807, -1.916], [-1.278, 5.42, -1.916], [-6.387, 0.903, -0.639], [-6.387, 4.517, -0.639], [-3.832, 0.903, -0.639], [-3.832, 4.517, -0.639], [-1.278, 0.903, -0.639], [-1.278, 4.517, -0.639], [-5.11, 3.613, -0.639], [-5.11, 7.227, -0.639], [-2.555, 3.613, -0.639], [-2.555, 7.227, -0.639], [0.0, 3.613, -0.639], [0.0, 7.227, -0.639], [-5.11, 2.71, 0.639], [-5.11, 6.323, 0.639], [-2.555, 2.71, 0.639], [-2.555, 6.323, 0.639], [-7.665, 2.71, 0.639], [-7.665, 6.323, 0.639], [-3.832, 5.42, 0.639], [-3.832, 1.807, 0.639], [-1.278, 5.42, 0.639], [-1.278, 1.807, 0.639], [-6.387, 5.42, 0.639], [-6.387, 1.807, 0.639], [-3.832, 4.517, 1.916], [-3.832, 0.903, 1.916], [-1.278, 4.517, 1.916], [-1.278, 0.903, 1.916], [-6.387, 4.517, 1.916], [-6.387, 0.903, 1.916], [-2.555, 0.0, 1.916], [-2.555, 3.613, 1.916], [0.0, 0.0, 1.916], [0.0, 3.613, 1.916], [-5.11, 0.0, 1.916], [-5.11, 3.613, 1.916], [-2.555, 6.323, 3.194], [-2.555, 2.71, 3.194], [0.0, 6.323, 3.194], [0.0, 2.71, 3.194], [-5.11, 6.323, 3.194], [-5.11, 2.71, 3.194], [-1.278, 1.807, 3.194], [-1.278, 5.42, 3.194], [-6.387, 1.807, 3.194], [-6.387, 5.42, 3.194], [-3.832, 1.807, 3.194], [-3.832, 5.42, 3.194], [-3.835, 0.902, 4.454], [-3.835, 4.51, 4.452], [-5.106, -0.003, 4.451], [-2.551, -0.002, 4.455], [-5.111, 3.611, 4.452], [-2.547, 3.61, 4.454], [-6.384, 0.9, 4.475], [-0.005, 3.608, 4.478], [-0.002, -0.0, 4.473], [-6.391, 4.511, 4.473], [-1.274, 0.903, 4.486], [-1.273, 4.516, 4.486], [-3.832, 5.418, 5.689], [-3.829, 1.798, 5.703], [-2.554, 2.702, 5.726], [-5.117, 6.32, 5.727], [-2.553, 6.315, 5.732], [-6.389, 1.813, 5.721], [-6.391, 5.425, 5.72], [-5.114, 2.703, 5.728], [-7.657, 6.327, 5.776], [-7.657, 2.706, 5.778], [-1.272, 1.801, 5.769], [-1.27, 5.418, 5.774], [-3.833, 4.468, 6.969], [-2.541, 3.599, 6.994], [-3.828, 0.854, 6.98], [-5.106, 0.005, 6.989], [-5.101, 3.611, 6.995], [-2.544, -0.023, 7.008], [-6.382, 4.502, 7.057], [-6.387, 0.896, 7.071], [-0.012, 3.624, 7.068], [-1.281, 4.492, 7.088], [-1.278, 0.87, 7.083], [-0.014, -0.001, 7.082], [-3.847, 5.492, 8.051], [-6.359, 1.991, 8.118], [-3.826, 1.837, 8.115], [-6.383, 5.589, 8.105], [-2.587, 2.682, 8.184], [-2.604, 6.272, 8.218], [-5.069, 2.679, 8.247], [-5.092, 6.286, 8.244], [-7.629, 2.687, 8.347], [-7.657, 6.269, 8.367], [-1.312, 1.838, 8.413], [-1.344, 5.42, 8.457], [-1.455, 4.837, 9.969], [-3.582, 3.128, 10.05], [-3.691, 6.904, 10.03], [-1.681, 1.302, 10.146], [-0.222, 3.149, 10.584], [-0.179, 6.675, 10.634], [-5.435, 4.943, 11.287], [-5.487, 1.343, 11.331], [-2.469, 5.047, 12.22], [-2.441, 1.266, 12.311], [-7.263, 4.927, 13.064], [-7.253, 1.388, 13.12], [-5.031, 6.76, 13.537], [-4.92, 3.165, 13.496], [-1.106, 6.747, 14.588], [-1.215, 3.17, 14.558], [-3.462, 1.333, 15.017], [-3.436, 4.986, 14.983], [-6.347, 1.439, 15.912], [-6.359, 4.854, 15.869], [-1.593, 1.329, 16.763], [-1.595, 4.975, 16.775], [-3.909, 6.772, 17.193], [-3.809, 3.144, 17.239], [-0.03, 6.783, 18.228], [-0.121, 3.133, 18.262]]}, "structure_relaxed_in_r2scan": {"lattice_angstrom": [[0.0, 7.227, 0.0], [-7.665, 0.0, 0.0], [-1.209, 1.776, 31.537]], "species": ["Ga", "Ga", "Zr", "Zr", "Ga", "Ga", "Zr", "Zr", "Zr", "Zr", "N", "B", "N", "N", "N", "N", "N", "N", "B", "B", "B", "B", "B", "N", "B", "N", "N", "N", "B", "B", "B", "B", "B", "N", "N", "B", "N", "N", "B", "B", "N", "N", "B", "N", "B", "N", "B", "N", "N", "B", "N", "N", "B", "B", "B", "N", "B", "B", "N", "N", "N", "N", "N", "N", "N", "B", "B", "B", "B", "B", "B", "N", "N", "N", "N", "N", "N", "B", "B", "B", "B", "B", "B", "N", "N", "N", "N", "N", "N", "B", "B", "B", "B", "B", "B", "N", "N", "N", "N", "N", "N", "B", "B", "B", "B", "B", "B", "N", "N", "N", "N", "N", "N", "B", "B", "B", "B", "B", "B", "N", "N", "N", "N", "N", "N", "B", "B", "B", "B", "B", "B", "N", "N", "B", "B", "B", "B", "N", "B", "B", "N", "N", "N", "B", "B", "N", "N", "N", "B", "B", "N", "N", "N", "B", "B", "N", "B", "N", "B", "B", "B", "N", "N", "B", "N", "N", "B", "B", "B", "B", "B", "N", "N", "N", "N", "N", "N", "B", "B", "N", "Zr", "Zr", "B", "Zr", "Zr", "Ga", "Ga", "Zr", "Zr", "Ga", "Ga", "Zr", "Zr", "Zr", "Zr", "Ga", "Ga", "Zr", "Zr", "Ga", "Ga", "Zr", "Zr", "Zr", "Zr"], "cartesian_positions_angstrom": [[-4.274, 3.13, -13.027], [-4.215, 6.837, -12.89], [-1.451, 3.289, -12.217], [-1.363, 6.786, -12.088], [-5.96, 3.097, -11.213], [-6.038, 6.869, -11.091], [-3.755, 4.834, -10.631], [-3.713, 1.439, -10.59], [-7.769, 4.865, -10.06], [-0.37, 1.68, -9.967], [-2.356, 3.054, -9.926], [-2.489, 3.673, -8.44], [-3.844, 0.862, -8.349], [-3.829, 4.501, -8.354], [-6.446, 0.875, -8.267], [-1.238, 4.516, -8.212], [-6.403, 4.496, -8.229], [-1.274, 0.844, -8.196], [-7.668, 0.067, -8.083], [-5.148, 0.129, -8.219], [-2.558, 0.115, -8.164], [-7.654, 3.622, -8.158], [-5.116, 3.784, -8.173], [-2.552, 2.695, -7.08], [-3.835, 5.424, -7.092], [-5.116, 6.324, -7.072], [-5.11, 2.705, -7.078], [-2.566, 6.306, -7.059], [-3.824, 1.832, -7.08], [-1.277, 5.406, -7.022], [-6.399, 1.808, -7.031], [-1.288, 1.814, -6.994], [-6.389, 5.418, -7.024], [-7.663, 6.288, -6.99], [-0.003, 2.677, -6.976], [-2.56, 3.61, -5.781], [-3.834, 4.517, -5.773], [-3.831, 0.911, -5.764], [-5.102, 0.008, -5.753], [-2.561, 0.005, -5.742], [-6.381, 0.9, -5.737], [-1.288, 4.512, -5.729], [-5.106, 3.622, -5.747], [-1.284, 0.9, -5.716], [-7.665, 0.002, -5.714], [-6.381, 4.514, -5.728], [-0.004, 3.616, -5.72], [-5.106, 6.323, -4.479], [-2.562, 2.71, -4.48], [-3.832, 5.417, -4.484], [-2.558, 6.321, -4.476], [-5.11, 2.71, -4.478], [-3.833, 1.81, -4.478], [-1.281, 5.413, -4.469], [-6.385, 1.804, -4.468], [-7.664, 6.321, -4.46], [-1.284, 1.81, -4.459], [-6.383, 5.419, -4.466], [0.001, 2.707, -4.458], [-1.278, 4.517, -3.194], [-1.278, 0.903, -3.194], [-6.387, 4.517, -3.194], [-6.387, 0.903, -3.194], [-3.832, 4.517, -3.194], [-3.832, 0.903, -3.194], [0.0, 0.0, -3.194], [0.0, 3.613, -3.194], [-5.11, 0.0, -3.194], [-5.11, 3.613, -3.194], [-2.555, 0.0, -3.194], [-2.555, 3.613, -3.194], [0.0, 6.323, -1.916], [0.0, 2.71, -1.916], [-5.11, 6.323, -1.916], [-5.11, 2.71, -1.916], [-2.555, 6.323, -1.916], [-2.555, 2.71, -1.916], [-6.387, 1.807, -1.916], [-6.387, 5.42, -1.916], [-3.832, 1.807, -1.916], [-3.832, 5.42, -1.916], [-1.278, 1.807, -1.916], [-1.278, 5.42, -1.916], [-6.387, 0.903, -0.639], [-6.387, 4.517, -0.639], [-3.832, 0.903, -0.639], [-3.832, 4.517, -0.639], [-1.278, 0.903, -0.639], [-1.278, 4.517, -0.639], [-5.11, 3.613, -0.639], [-5.11, 7.227, -0.639], [-2.555, 3.613, -0.639], [-2.555, 7.227, -0.639], [0.0, 3.613, -0.639], [0.0, 7.227, -0.639], [-5.11, 2.71, 0.639], [-5.11, 6.323, 0.639], [-2.555, 2.71, 0.639], [-2.555, 6.323, 0.639], [-7.665, 2.71, 0.639], [-7.665, 6.323, 0.639], [-3.832, 5.42, 0.639], [-3.832, 1.807, 0.639], [-1.278, 5.42, 0.639], [-1.278, 1.807, 0.639], [-6.387, 5.42, 0.639], [-6.387, 1.807, 0.639], [-3.832, 4.517, 1.916], [-3.832, 0.903, 1.916], [-1.278, 4.517, 1.916], [-1.278, 0.903, 1.916], [-6.387, 4.517, 1.916], [-6.387, 0.903, 1.916], [-2.555, 0.0, 1.916], [-2.555, 3.613, 1.916], [0.0, 0.0, 1.916], [0.0, 3.613, 1.916], [-5.11, 0.0, 1.916], [-5.11, 3.613, 1.916], [-2.555, 6.323, 3.194], [-2.555, 2.71, 3.194], [0.0, 6.323, 3.194], [0.0, 2.71, 3.194], [-5.11, 6.323, 3.194], [-5.11, 2.71, 3.194], [-1.278, 1.807, 3.194], [-1.278, 5.42, 3.194], [-6.387, 1.807, 3.194], [-6.387, 5.42, 3.194], [-3.832, 1.807, 3.194], [-3.832, 5.42, 3.194], [-3.832, 0.9, 4.457], [-3.835, 4.513, 4.457], [-5.114, 0.004, 4.461], [-2.546, -0.002, 4.468], [-5.117, 3.611, 4.464], [-2.546, 3.608, 4.467], [-6.392, 0.903, 4.476], [-0.005, 3.61, 4.483], [-0.004, -0.002, 4.485], [-6.392, 4.517, 4.476], [-1.273, 0.899, 4.479], [-1.273, 4.515, 4.484], [-3.832, 5.43, 5.694], [-3.828, 1.808, 5.719], [-2.546, 2.702, 5.724], [-5.12, 6.327, 5.725], [-2.55, 6.318, 5.735], [-6.393, 1.816, 5.742], [-6.398, 5.43, 5.741], [-5.116, 2.711, 5.729], [-7.667, 6.324, 5.773], [-7.665, 2.708, 5.769], [-1.273, 1.797, 5.777], [-1.274, 5.415, 5.786], [-3.834, 4.49, 6.976], [-2.539, 3.607, 7.015], [-3.831, 0.872, 6.98], [-5.104, 0.021, 7.004], [-5.106, 3.62, 7.018], [-2.543, -0.001, 7.025], [-6.387, 4.521, 7.06], [-6.386, 0.902, 7.077], [-0.014, 3.63, 7.081], [-1.281, 4.504, 7.087], [-1.273, 0.882, 7.092], [-0.014, 0.005, 7.101], [-3.838, 5.544, 7.979], [-6.358, 1.99, 8.152], [-3.836, 1.835, 8.146], [-6.381, 5.572, 8.147], [-2.589, 2.701, 8.186], [-2.614, 6.277, 8.252], [-5.077, 2.708, 8.233], [-5.076, 6.283, 8.247], [-7.636, 2.708, 8.33], [-7.652, 6.283, 8.37], [-1.31, 1.864, 8.405], [-1.33, 5.429, 8.458], [-1.42, 4.85, 9.973], [-3.594, 3.023, 10.078], [-3.755, 7.067, 10.004], [-1.641, 1.316, 10.139], [-0.133, 3.164, 10.536], [-0.108, 6.671, 10.621], [-5.422, 4.936, 11.216], [-5.57, 1.395, 11.293], [-2.506, 5.04, 12.073], [-2.405, 1.276, 12.288], [-7.279, 4.891, 13.002], [-7.256, 1.412, 13.096], [-5.037, 6.732, 13.417], [-4.925, 3.177, 13.445], [-1.091, 6.73, 14.495], [-1.189, 3.17, 14.562], [-3.46, 1.307, 14.921], [-3.418, 5.001, 14.872], [-6.328, 1.329, 15.856], [-6.365, 4.961, 15.747], [-1.612, 1.301, 16.693], [-1.605, 4.993, 16.693], [-3.96, 6.778, 17.118], [-3.855, 3.142, 17.057], [-0.048, 6.796, 18.195], [-0.122, 3.103, 18.143]]}}, {"contact_face": "(001)", "contact_strains_percent": [4.6, -1.4], "area_angstrom2": 55.4, "formula": "B84Ga16N86Zr28", "electron_barrier_eV": 2.87, "hole_barrier_eV": 2.91, "interface_energy_J_per_m2": 2.42, "k_mesh": [4, 4, 1], "largest_force_eV_per_angstrom": 0.315, "relaxation_settled": true, "thickest_mixed_layer_angstrom": 0.0, "contact_atoms": 44, "contact_atoms_over_3.6_angstrom_from_the_semiconductors": 31, "structure_from_the_learned_potential": {"lattice_angstrom": [[0.0, 7.227, 0.0], [-7.665, 0.0, 0.0], [2.337, -1.766, 35.047]], "species": ["Zr", "Zr", "Ga", "Ga", "Ga", "Ga", "Zr", "Zr", "Zr", "Zr", "N", "B", "N", "N", "N", "N", "N", "N", "B", "B", "B", "B", "B", "N", "N", "B", "B", "B", "B", "N", "N", "N", "B", "N", "B", "B", "N", "N", "N", "N", "N", "B", "N", "B", "B", "B", "B", "N", "N", "N", "N", "N", "N", "B", "B", "B", "B", "B", "B", "N", "N", "N", "N", "N", "N", "B", "B", "B", "B", "B", "B", "N", "N", "N", "N", "N", "N", "B", "B", "B", "B", "B", "B", "N", "N", "N", "N", "N", "N", "B", "B", "B", "B", "B", "B", "N", "N", "N", "N", "N", "N", "B", "B", "B", "B", "B", "B", "N", "N", "N", "N", "N", "N", "B", "B", "B", "B", "B", "B", "N", "B", "N", "N", "B", "N", "B", "B", "B", "N", "B", "N", "N", "N", "N", "B", "B", "N", "B", "B", "N", "B", "B", "N", "B", "B", "B", "B", "N", "N", "B", "N", "N", "N", "N", "B", "B", "B", "N", "B", "N", "B", "B", "N", "N", "N", "B", "N", "B", "B", "B", "N", "B", "N", "B", "N", "N", "N", "N", "B", "N", "Zr", "Zr", "Zr", "Zr", "Ga", "Ga", "Zr", "Ga", "Ga", "Zr", "Zr", "Zr", "Zr", "Zr", "Ga", "Ga", "Ga", "Ga", "Zr", "Zr", "Zr", "Zr", "Zr", "Zr", "Ga", "Ga", "Ga", "Ga", "Zr", "Zr", "Zr", "Zr", "Zr", "Zr"], "cartesian_positions_angstrom": [[-1.981, 1.347, -10.84], [-5.727, 5.055, -10.805], [-4.807, 2.228, -10.809], [-6.722, 0.532, -10.778], [-1.165, 3.98, -10.705], [-2.914, 5.845, -10.723], [-0.521, 6.197, -9.105], [-6.831, 2.844, -9.023], [-4.456, -0.002, -8.872], [-3.473, 3.57, -8.831], [-6.388, 4.938, -8.645], [-6.366, 5.483, -7.153], [-5.095, 2.665, -7.079], [-2.555, 6.3, -7.048], [-2.549, 2.676, -6.999], [-5.093, 6.332, -6.97], [0.001, 2.629, -7.0], [-0.02, 6.303, -6.978], [-3.824, 1.826, -6.977], [-3.836, 5.496, -6.944], [-6.361, 1.845, -6.888], [-1.28, 1.955, -6.822], [-1.297, 5.552, -6.808], [-6.371, 4.492, -5.815], [-1.288, 0.889, -5.765], [-5.109, 3.6, -5.789], [-2.562, 0.007, -5.757], [-7.64, 3.619, -5.756], [-7.658, -0.0, -5.747], [-3.829, 0.879, -5.754], [-3.83, 4.486, -5.762], [-1.28, 4.48, -5.751], [-5.098, 7.212, -5.726], [-6.371, 0.871, -5.739], [-2.562, 3.608, -5.729], [-6.379, 5.412, -4.488], [-5.115, 2.7, -4.49], [-7.662, 2.709, -4.473], [-2.548, 6.311, -4.484], [-0.0, 6.315, -4.47], [-2.554, 2.704, -4.467], [-3.833, 1.807, -4.46], [-5.102, 6.311, -4.469], [-3.832, 5.415, -4.458], [-6.386, 1.804, -4.444], [-1.277, 1.816, -4.438], [-1.27, 5.418, -4.444], [-1.278, 4.517, -3.194], [-1.278, 0.903, -3.194], [-6.387, 4.517, -3.194], [-6.387, 0.903, -3.194], [-3.832, 4.517, -3.194], [-3.832, 0.903, -3.194], [0.0, 0.0, -3.194], [0.0, 3.613, -3.194], [-5.11, 0.0, -3.194], [-5.11, 3.613, -3.194], [-2.555, 0.0, -3.194], [-2.555, 3.613, -3.194], [0.0, 6.323, -1.916], [0.0, 2.71, -1.916], [-5.11, 6.323, -1.916], [-5.11, 2.71, -1.916], [-2.555, 6.323, -1.916], [-2.555, 2.71, -1.916], [-6.387, 1.807, -1.916], [-6.387, 5.42, -1.916], [-3.832, 1.807, -1.916], [-3.832, 5.42, -1.916], [-1.278, 1.807, -1.916], [-1.278, 5.42, -1.916], [-6.387, 0.903, -0.639], [-6.387, 4.517, -0.639], [-3.832, 0.903, -0.639], [-3.832, 4.517, -0.639], [-1.278, 0.903, -0.639], [-1.278, 4.517, -0.639], [-5.11, 3.613, -0.639], [-5.11, 7.227, -0.639], [-2.555, 3.613, -0.639], [-2.555, 7.227, -0.639], [0.0, 3.613, -0.639], [0.0, 7.227, -0.639], [-5.11, 2.71, 0.639], [-5.11, 6.323, 0.639], [-2.555, 2.71, 0.639], [-2.555, 6.323, 0.639], [-7.665, 2.71, 0.639], [-7.665, 6.323, 0.639], [-3.832, 5.42, 0.639], [-3.832, 1.807, 0.639], [-1.278, 5.42, 0.639], [-1.278, 1.807, 0.639], [-6.387, 5.42, 0.639], [-6.387, 1.807, 0.639], [-3.832, 4.517, 1.916], [-3.832, 0.903, 1.916], [-1.278, 4.517, 1.916], [-1.278, 0.903, 1.916], [-6.387, 4.517, 1.916], [-6.387, 0.903, 1.916], [-2.555, 0.0, 1.916], [-2.555, 3.613, 1.916], [0.0, 0.0, 1.916], [0.0, 3.613, 1.916], [-5.11, 0.0, 1.916], [-5.11, 3.613, 1.916], [-2.555, 6.323, 3.194], [-2.555, 2.71, 3.194], [0.0, 6.323, 3.194], [0.0, 2.71, 3.194], [-5.11, 6.323, 3.194], [-5.11, 2.71, 3.194], [-1.278, 1.807, 3.194], [-1.278, 5.42, 3.194], [-6.387, 1.807, 3.194], [-6.387, 5.42, 3.194], [-3.832, 1.807, 3.194], [-3.832, 5.42, 3.194], [-6.384, 4.515, 4.469], [-5.112, 0.006, 4.459], [-3.83, 4.513, 4.47], [-1.279, 0.897, 4.472], [-7.661, 3.619, 4.465], [-3.832, 0.9, 4.473], [-5.107, 3.617, 4.463], [-2.554, 3.618, 4.458], [-2.556, 0.0, 4.465], [-6.39, 0.903, 4.473], [-7.664, 0.003, 4.469], [-1.277, 4.511, 4.475], [-5.113, 6.318, 5.732], [-5.11, 2.707, 5.74], [-2.559, 2.706, 5.737], [-6.398, 5.421, 5.733], [-3.832, 5.423, 5.728], [-7.671, 2.702, 5.74], [-3.837, 1.811, 5.725], [-6.39, 1.807, 5.741], [-2.555, 6.318, 5.745], [-1.278, 1.802, 5.737], [-1.275, 5.422, 5.735], [-7.672, 6.323, 5.752], [-5.117, 0.006, 6.971], [-2.552, 3.622, 6.981], [-5.116, 3.618, 6.991], [-2.556, 0.01, 6.994], [-3.839, 0.908, 7.005], [-6.393, 4.512, 7.002], [-7.663, 3.606, 7.007], [-3.832, 4.522, 7.018], [-1.277, 4.517, 7.014], [-1.279, 0.902, 7.02], [-6.391, 0.903, 7.031], [-0.001, -0.004, 7.036], [-6.397, 5.41, 8.273], [-3.836, 1.812, 8.27], [-5.108, 6.285, 8.291], [-1.273, 5.432, 8.272], [-5.106, 2.673, 8.292], [-3.822, 5.429, 8.291], [-1.259, 1.792, 8.298], [-2.556, 6.316, 8.313], [-7.651, 2.68, 8.316], [-2.558, 2.682, 8.319], [-6.387, 1.796, 8.318], [-0.001, 6.295, 8.343], [-5.122, 0.121, 9.316], [-2.574, 3.773, 9.336], [-5.08, 3.681, 9.442], [-6.365, 4.475, 9.482], [-2.558, 0.132, 9.455], [-3.863, 0.854, 9.54], [-7.658, 3.661, 9.553], [-1.31, 4.47, 9.539], [-1.273, 0.895, 9.557], [-3.815, 4.498, 9.571], [-6.356, 0.856, 9.608], [-7.648, -0.029, 9.696], [-0.074, 6.589, 11.143], [-1.911, 5.512, 11.445], [-0.564, 1.802, 11.474], [-4.859, 1.102, 11.56], [-6.15, 4.452, 11.58], [-4.39, 5.975, 13.178], [-2.551, 0.575, 13.211], [-7.284, 6.808, 13.309], [-0.653, 4.038, 13.362], [-6.346, 2.313, 13.484], [-3.448, 3.24, 13.417], [-4.702, 0.858, 15.16], [-1.009, 1.876, 15.176], [-2.139, 5.616, 15.093], [-5.923, 4.568, 15.14], [-2.528, 0.482, 17.036], [-0.542, 4.121, 16.928], [-4.359, 5.943, 17.008], [-6.355, 2.334, 16.94], [-3.45, 3.226, 16.942], [-7.283, 6.831, 16.99], [-4.813, 0.919, 18.79], [-0.944, 1.94, 18.786], [-2.09, 5.512, 18.8], [-5.936, 4.509, 18.789], [-2.539, 0.503, 20.582], [-0.52, 4.109, 20.605], [-4.383, 5.948, 20.626], [-6.354, 2.337, 20.615], [-3.453, 3.224, 20.632], [-7.274, 6.825, 20.635], [-4.788, 0.933, 22.467], [-0.937, 1.927, 22.407], [-2.092, 5.557, 22.406], [-5.947, 4.466, 22.501]]}, "structure_relaxed_in_r2scan": {"lattice_angstrom": [[0.0, 7.227, 0.0], [-7.665, 0.0, 0.0], [2.296, -1.952, 35.013]], "species": ["Zr", "Zr", "Ga", "Ga", "Ga", "Ga", "Zr", "Zr", "Zr", "Zr", "N", "B", "N", "N", "N", "N", "N", "N", "B", "B", "B", "B", "B", "N", "N", "B", "B", "B", "B", "N", "N", "N", "B", "N", "B", "B", "N", "N", "N", "N", "N", "B", "N", "B", "B", "B", "B", "N", "N", "N", "N", "N", "N", "B", "B", "B", "B", "B", "B", "N", "N", "N", "N", "N", "N", "B", "B", "B", "B", "B", "B", "N", "N", "N", "N", "N", "N", "B", "B", "B", "B", "B", "B", "N", "N", "N", "N", "N", "N", "B", "B", "B", "B", "B", "B", "N", "N", "N", "N", "N", "N", "B", "B", "B", "B", "B", "B", "N", "N", "N", "N", "N", "N", "B", "B", "B", "B", "B", "B", "N", "B", "N", "N", "B", "N", "B", "B", "B", "N", "B", "N", "N", "N", "N", "B", "B", "N", "B", "B", "N", "B", "B", "N", "B", "B", "B", "B", "N", "N", "B", "N", "N", "N", "N", "B", "B", "B", "N", "B", "N", "B", "B", "N", "N", "N", "B", "N", "B", "B", "B", "N", "B", "N", "B", "N", "N", "N", "N", "B", "N", "Zr", "Zr", "Zr", "Zr", "Ga", "Ga", "Zr", "Ga", "Ga", "Zr", "Zr", "Zr", "Zr", "Zr", "Ga", "Ga", "Ga", "Ga", "Zr", "Zr", "Zr", "Zr", "Zr", "Zr", "Ga", "Ga", "Ga", "Ga", "Zr", "Zr", "Zr", "Zr", "Zr", "Zr"], "cartesian_positions_angstrom": [[-2.027, 1.579, -10.864], [-5.792, 5.27, -10.688], [-4.888, 2.483, -10.803], [-6.77, 0.744, -10.781], [-1.192, 4.252, -10.794], [-3.0, 6.076, -10.683], [-0.594, 6.448, -9.057], [-7.097, 2.986, -9.024], [-4.564, 0.286, -8.853], [-3.245, 3.579, -8.866], [-6.527, 5.02, -8.647], [-6.393, 5.514, -7.166], [-5.113, 2.654, -7.055], [-2.541, 6.256, -7.048], [-2.549, 2.722, -6.965], [-5.091, 6.342, -7.007], [0.008, 2.652, -6.971], [-0.038, 6.324, -6.958], [-3.816, 1.864, -6.987], [-3.839, 5.502, -6.962], [-6.364, 1.89, -6.847], [-1.289, 1.932, -6.936], [-1.294, 5.561, -6.764], [-6.391, 4.51, -5.806], [-1.286, 0.904, -5.775], [-5.124, 3.629, -5.787], [-2.55, 0.01, -5.771], [-7.651, 3.633, -5.759], [-7.671, 0.016, -5.749], [-3.816, 0.885, -5.76], [-3.845, 4.507, -5.759], [-1.281, 4.501, -5.73], [-5.096, 7.217, -5.756], [-6.38, 0.881, -5.742], [-2.571, 3.62, -5.742], [-6.386, 5.419, -4.497], [-5.109, 2.71, -4.478], [-7.659, 2.716, -4.467], [-2.556, 6.32, -4.472], [-0.004, 6.326, -4.46], [-2.556, 2.712, -4.458], [-3.83, 1.807, -4.472], [-5.112, 6.32, -4.465], [-3.844, 5.423, -4.467], [-6.381, 1.812, -4.452], [-1.277, 1.817, -4.466], [-1.277, 5.43, -4.438], [-1.278, 4.517, -3.194], [-1.278, 0.903, -3.194], [-6.387, 4.517, -3.194], [-6.387, 0.903, -3.194], [-3.832, 4.517, -3.194], [-3.832, 0.903, -3.194], [0.0, 0.0, -3.194], [0.0, 3.613, -3.194], [-5.11, 0.0, -3.194], [-5.11, 3.613, -3.194], [-2.555, 0.0, -3.194], [-2.555, 3.613, -3.194], [0.0, 6.323, -1.916], [0.0, 2.71, -1.916], [-5.11, 6.323, -1.916], [-5.11, 2.71, -1.916], [-2.555, 6.323, -1.916], [-2.555, 2.71, -1.916], [-6.387, 1.807, -1.916], [-6.387, 5.42, -1.916], [-3.832, 1.807, -1.916], [-3.832, 5.42, -1.916], [-1.278, 1.807, -1.916], [-1.278, 5.42, -1.916], [-6.387, 0.903, -0.639], [-6.387, 4.517, -0.639], [-3.832, 0.903, -0.639], [-3.832, 4.517, -0.639], [-1.278, 0.903, -0.639], [-1.278, 4.517, -0.639], [-5.11, 3.613, -0.639], [-5.11, 7.227, -0.639], [-2.555, 3.613, -0.639], [-2.555, 7.227, -0.639], [0.0, 3.613, -0.639], [0.0, 7.227, -0.639], [-5.11, 2.71, 0.639], [-5.11, 6.323, 0.639], [-2.555, 2.71, 0.639], [-2.555, 6.323, 0.639], [-7.665, 2.71, 0.639], [-7.665, 6.323, 0.639], [-3.832, 5.42, 0.639], [-3.832, 1.807, 0.639], [-1.278, 5.42, 0.639], [-1.278, 1.807, 0.639], [-6.387, 5.42, 0.639], [-6.387, 1.807, 0.639], [-3.832, 4.517, 1.916], [-3.832, 0.903, 1.916], [-1.278, 4.517, 1.916], [-1.278, 0.903, 1.916], [-6.387, 4.517, 1.916], [-6.387, 0.903, 1.916], [-2.555, 0.0, 1.916], [-2.555, 3.613, 1.916], [0.0, 0.0, 1.916], [0.0, 3.613, 1.916], [-5.11, 0.0, 1.916], [-5.11, 3.613, 1.916], [-2.555, 6.323, 3.194], [-2.555, 2.71, 3.194], [0.0, 6.323, 3.194], [0.0, 2.71, 3.194], [-5.11, 6.323, 3.194], [-5.11, 2.71, 3.194], [-1.278, 1.807, 3.194], [-1.278, 5.42, 3.194], [-6.387, 1.807, 3.194], [-6.387, 5.42, 3.194], [-3.832, 1.807, 3.194], [-3.832, 5.42, 3.194], [-6.389, 4.52, 4.469], [-5.113, 0.001, 4.465], [-3.828, 4.518, 4.469], [-1.283, 0.904, 4.469], [-7.661, 3.613, 4.472], [-3.838, 0.907, 4.466], [-5.111, 3.619, 4.468], [-2.549, 3.618, 4.465], [-2.56, 0.005, 4.463], [-6.387, 0.905, 4.474], [-7.667, 0.005, 4.472], [-1.271, 4.52, 4.471], [-5.106, 6.327, 5.742], [-5.11, 2.714, 5.745], [-2.558, 2.716, 5.741], [-6.389, 5.424, 5.745], [-3.828, 5.425, 5.744], [-7.665, 2.712, 5.752], [-3.835, 1.812, 5.737], [-6.39, 1.811, 5.754], [-2.549, 6.332, 5.745], [-1.275, 1.812, 5.741], [-1.271, 5.423, 5.751], [-7.664, 6.327, 5.753], [-5.112, 0.009, 6.994], [-2.563, 3.629, 7.0], [-5.115, 3.62, 7.03], [-2.541, 0.013, 7.011], [-3.826, 0.903, 7.004], [-6.387, 4.524, 7.009], [-7.654, 3.62, 7.032], [-3.834, 4.529, 7.017], [-1.28, 4.517, 7.025], [-1.27, 0.911, 7.007], [-6.388, 0.902, 7.03], [-0.001, -0.004, 7.054], [-6.401, 5.418, 8.321], [-3.843, 1.825, 8.279], [-5.106, 6.293, 8.291], [-1.264, 5.429, 8.319], [-5.1, 2.697, 8.311], [-3.818, 5.42, 8.332], [-1.261, 1.818, 8.294], [-2.545, 6.325, 8.321], [-7.651, 2.693, 8.317], [-2.561, 2.695, 8.29], [-6.38, 1.808, 8.344], [-0.006, 6.311, 8.355], [-5.128, 0.129, 9.302], [-2.565, 3.746, 9.363], [-5.078, 3.649, 9.582], [-6.366, 4.502, 9.505], [-2.545, 0.17, 9.424], [-3.856, 0.849, 9.534], [-7.642, 3.662, 9.57], [-1.296, 4.45, 9.562], [-1.292, 0.941, 9.529], [-3.788, 4.515, 9.578], [-6.345, 0.854, 9.617], [-7.686, 0.019, 9.702], [-0.228, 6.661, 11.132], [-2.104, 5.439, 11.414], [-0.85, 1.945, 11.473], [-4.804, 1.511, 11.447], [-6.202, 4.437, 11.603], [-4.508, 6.069, 13.125], [-2.661, 0.617, 13.207], [-7.376, 6.868, 13.162], [-0.732, 4.108, 13.393], [-6.488, 2.333, 13.444], [-3.526, 3.34, 13.574], [-4.836, 0.921, 15.136], [-1.105, 1.909, 15.156], [-2.233, 5.691, 15.076], [-6.022, 4.638, 15.11], [-2.651, 0.544, 17.02], [-0.638, 4.182, 16.912], [-4.471, 5.995, 16.992], [-6.462, 2.384, 16.929], [-3.567, 3.282, 16.878], [-7.385, 6.889, 16.984], [-4.926, 0.96, 18.809], [-1.051, 2.01, 18.771], [-2.2, 5.571, 18.791], [-6.059, 4.566, 18.769], [-2.634, 0.555, 20.573], [-0.629, 4.169, 20.591], [-4.481, 5.98, 20.614], [-6.468, 2.396, 20.608], [-3.56, 3.27, 20.583], [-7.389, 6.877, 20.664], [-4.874, 0.971, 22.412], [-1.089, 1.992, 22.388], [-2.193, 5.591, 22.399], [-6.05, 4.536, 22.497]]}}, {"contact_face": "(100)", "contact_strains_percent": [3.4, -1.4], "area_angstrom2": 55.4, "formula": "B90Ga14N91Zr22", "electron_barrier_eV": 2.84, "hole_barrier_eV": 2.94, "interface_energy_J_per_m2": 3.06, "rough_electron_barriers_at_the_semiconductors_upper_and_lower_faces_from_the_field_in_its_middle_eV": [3.14, 2.53], "k_mesh": [4, 4, 1], "largest_force_eV_per_angstrom": 0.172, "relaxation_settled": true, "thickest_mixed_layer_angstrom": 0.0, "contact_atoms": 36, "contact_atoms_over_3.6_angstrom_from_the_semiconductors": 23, "structure_from_the_learned_potential": {"lattice_angstrom": [[0.0, 7.227, 0.0], [-7.665, 0.0, 0.0], [0.66, -0.44, 33.184]], "species": ["Zr", "Zr", "Ga", "Ga", "Zr", "Zr", "Zr", "Zr", "Ga", "Ga", "N", "N", "N", "N", "B", "B", "N", "N", "B", "B", "B", "B", "N", "B", "N", "N", "N", "B", "N", "B", "B", "N", "B", "B", "N", "N", "N", "N", "N", "B", "B", "N", "B", "B", "B", "B", "B", "B", "B", "N", "B", "N", "N", "B", "N", "N", "B", "N", "N", "N", "N", "N", "N", "B", "B", "B", "B", "B", "N", "B", "N", "N", "N", "N", "N", "N", "B", "B", "B", "B", "B", "B", "N", "N", "N", "N", "N", "N", "B", "B", "B", "B", "B", "B", "N", "N", "N", "N", "N", "N", "B", "B", "B", "B", "B", "B", "N", "N", "N", "N", "N", "N", "B", "B", "B", "B", "B", "B", "N", "N", "N", "N", "N", "N", "B", "B", "B", "B", "B", "B", "N", "N", "N", "N", "N", "N", "B", "B", "B", "B", "B", "B", "B", "B", "B", "N", "N", "N", "N", "B", "N", "B", "B", "N", "B", "B", "N", "N", "B", "N", "B", "B", "N", "N", "N", "B", "B", "B", "B", "N", "N", "N", "B", "N", "N", "B", "B", "N", "B", "B", "B", "N", "N", "B", "B", "N", "N", "N", "N", "B", "N", "Zr", "Zr", "Zr", "Zr", "Ga", "Ga", "Zr", "Zr", "Ga", "Ga", "Zr", "Zr", "Zr", "Zr", "Ga", "Ga", "Zr", "Zr", "Ga", "Ga", "Zr", "Zr", "Zr", "Zr", "Ga", "Ga"], "cartesian_positions_angstrom": [[-3.109, 4.698, -13.909], [-7.137, 4.698, -13.908], [-3.241, 0.274, -13.048], [-7.003, 0.275, -13.049], [-1.297, 2.368, -12.688], [-5.12, 2.401, -12.688], [-5.124, 5.972, -11.717], [-1.292, 6.27, -11.566], [-3.144, 4.029, -11.222], [-7.101, 4.029, -11.215], [-2.578, 2.63, -9.633], [-7.639, 2.631, -9.634], [-5.108, 2.567, -9.638], [-5.109, 6.288, -9.58], [-3.796, 5.476, -9.56], [-6.423, 5.48, -9.561], [-0.043, 6.302, -9.54], [-2.513, 6.304, -9.536], [-1.275, 1.955, -9.386], [-1.278, 5.496, -9.357], [-3.845, 1.922, -9.349], [-6.372, 1.924, -9.35], [-6.387, 4.484, -8.335], [-5.113, 7.186, -8.331], [-3.83, 4.486, -8.324], [-6.391, 0.865, -8.323], [-1.276, 0.91, -8.308], [-2.54, -0.007, -8.31], [-3.831, 0.859, -8.326], [-0.012, -0.01, -8.314], [-5.108, 3.61, -8.318], [-1.279, 4.449, -8.288], [-7.655, 3.609, -8.27], [-2.566, 3.609, -8.268], [-5.108, 2.697, -7.033], [-5.113, 6.311, -7.032], [0.004, 2.699, -7.02], [-0.006, 6.314, -7.024], [-2.549, 6.314, -7.025], [-6.387, 5.408, -7.011], [-3.833, 5.416, -7.006], [-2.559, 2.7, -7.018], [-1.276, 1.813, -6.979], [-6.387, 1.801, -6.984], [-3.831, 1.8, -6.987], [-1.277, 5.411, -6.973], [-2.556, -0.004, -5.741], [0.002, -0.007, -5.74], [-5.106, -0.009, -5.743], [-3.834, 0.895, -5.746], [-5.107, 3.618, -5.736], [-6.386, 4.513, -5.743], [-1.276, 0.895, -5.742], [-2.56, 3.623, -5.729], [-3.836, 4.52, -5.744], [-6.384, 0.893, -5.742], [0.004, 3.618, -5.731], [-1.275, 4.513, -5.725], [-2.553, 2.703, -4.475], [-2.558, 6.318, -4.474], [-7.665, 6.318, -4.472], [-5.11, 6.313, -4.476], [-5.112, 2.698, -4.476], [-1.276, 1.805, -4.461], [-3.83, 1.806, -4.465], [-3.832, 5.418, -4.46], [-6.388, 5.419, -4.463], [-6.387, 1.804, -4.459], [0.001, 2.702, -4.476], [-1.278, 5.422, -4.45], [-1.278, 4.517, -3.194], [-1.278, 0.903, -3.194], [-6.387, 4.517, -3.194], [-6.387, 0.903, -3.194], [-3.832, 4.517, -3.194], [-3.832, 0.903, -3.194], [0.0, 0.0, -3.194], [0.0, 3.613, -3.194], [-5.11, 0.0, -3.194], [-5.11, 3.613, -3.194], [-2.555, 0.0, -3.194], [-2.555, 3.613, -3.194], [0.0, 6.323, -1.916], [0.0, 2.71, -1.916], [-5.11, 6.323, -1.916], [-5.11, 2.71, -1.916], [-2.555, 6.323, -1.916], [-2.555, 2.71, -1.916], [-6.387, 1.807, -1.916], [-6.387, 5.42, -1.916], [-3.832, 1.807, -1.916], [-3.832, 5.42, -1.916], [-1.278, 1.807, -1.916], [-1.278, 5.42, -1.916], [-6.387, 0.903, -0.639], [-6.387, 4.517, -0.639], [-3.832, 0.903, -0.639], [-3.832, 4.517, -0.639], [-1.278, 0.903, -0.639], [-1.278, 4.517, -0.639], [-5.11, 3.613, -0.639], [-5.11, 7.227, -0.639], [-2.555, 3.613, -0.639], [-2.555, 7.227, -0.639], [0.0, 3.613, -0.639], [0.0, 7.227, -0.639], [-5.11, 2.71, 0.639], [-5.11, 6.323, 0.639], [-2.555, 2.71, 0.639], [-2.555, 6.323, 0.639], [-7.665, 2.71, 0.639], [-7.665, 6.323, 0.639], [-3.832, 5.42, 0.639], [-3.832, 1.807, 0.639], [-1.278, 5.42, 0.639], [-1.278, 1.807, 0.639], [-6.387, 5.42, 0.639], [-6.387, 1.807, 0.639], [-3.832, 4.517, 1.916], [-3.832, 0.903, 1.916], [-1.278, 4.517, 1.916], [-1.278, 0.903, 1.916], [-6.387, 4.517, 1.916], [-6.387, 0.903, 1.916], [-2.555, 0.0, 1.916], [-2.555, 3.613, 1.916], [0.0, 0.0, 1.916], [0.0, 3.613, 1.916], [-5.11, 0.0, 1.916], [-5.11, 3.613, 1.916], [-2.555, 6.323, 3.194], [-2.555, 2.71, 3.194], [0.0, 6.323, 3.194], [0.0, 2.71, 3.194], [-5.11, 6.323, 3.194], [-5.11, 2.71, 3.194], [-1.278, 1.807, 3.194], [-1.278, 5.42, 3.194], [-6.387, 1.807, 3.194], [-6.387, 5.42, 3.194], [-3.832, 1.807, 3.194], [-3.832, 5.42, 3.194], [-7.661, 3.613, 4.457], [-2.55, 3.613, 4.46], [-5.11, 3.615, 4.458], [-1.275, 4.508, 4.472], [-3.829, 4.506, 4.472], [-3.835, 0.887, 4.474], [-6.388, 0.882, 4.475], [-5.11, -0.018, 4.472], [-1.281, 0.894, 4.478], [-7.667, -0.013, 4.475], [-2.554, -0.014, 4.478], [-6.387, 4.51, 4.483], [-3.828, 1.804, 5.717], [-6.389, 1.808, 5.713], [-7.665, 2.711, 5.73], [-5.112, 2.707, 5.728], [-1.279, 1.808, 5.721], [-2.554, 2.708, 5.742], [-1.27, 5.42, 5.738], [-3.825, 5.421, 5.736], [-5.107, 6.314, 5.754], [0.003, 6.319, 5.758], [-2.547, 6.308, 5.765], [-6.387, 5.42, 5.77], [-5.113, 3.635, 6.978], [-7.66, 3.63, 6.983], [-2.554, 3.63, 7.003], [-3.828, 4.494, 7.031], [-3.812, 0.861, 7.036], [-1.277, 4.49, 7.03], [-5.099, -0.024, 7.044], [-1.289, 0.868, 7.042], [-6.383, 0.873, 7.052], [-0.003, -0.018, 7.043], [-2.549, -0.033, 7.063], [-6.39, 4.498, 7.072], [-6.383, 1.919, 8.116], [-3.816, 1.883, 8.106], [-1.302, 1.892, 8.103], [-0.01, 2.63, 8.202], [-5.099, 2.641, 8.2], [-3.823, 5.481, 8.256], [-1.281, 5.478, 8.255], [-5.092, 6.318, 8.293], [-2.559, 2.695, 8.296], [-0.013, 6.317, 8.286], [-2.553, 6.293, 8.341], [-6.383, 5.478, 8.454], [-6.386, 4.903, 9.921], [-0.831, 3.367, 10.05], [-4.284, 3.363, 10.053], [-4.495, 6.616, 10.413], [-0.594, 6.61, 10.414], [-6.387, 1.577, 11.052], [-2.548, 1.538, 11.196], [-6.388, 4.413, 11.989], [-2.537, 4.361, 12.171], [-2.551, 7.044, 12.852], [-6.381, 7.072, 12.855], [-4.503, 1.999, 13.271], [-0.597, 1.988, 13.279], [-4.473, 5.579, 14.358], [-0.629, 5.589, 14.362], [-6.384, 3.436, 14.748], [-2.548, 3.389, 14.789], [-6.358, 0.692, 15.606], [-2.565, 0.677, 15.601], [-6.394, 5.197, 16.536], [-2.537, 5.199, 16.538], [-4.465, 3.058, 16.926], [-0.627, 3.014, 16.913], [-4.464, 6.628, 17.986], [-0.632, 6.688, 17.988], [-6.353, 1.585, 18.358], [-2.576, 1.583, 18.351]]}, "structure_relaxed_in_r2scan": {"lattice_angstrom": [[0.0, 7.227, 0.0], [-7.665, 0.0, 0.0], [0.641, -0.492, 33.164]], "species": ["Zr", "Zr", "Ga", "Ga", "Zr", "Zr", "Zr", "Zr", "Ga", "Ga", "N", "N", "N", "N", "B", "B", "N", "N", "B", "B", "B", "B", "N", "B", "N", "N", "N", "B", "N", "B", "B", "N", "B", "B", "N", "N", "N", "N", "N", "B", "B", "N", "B", "B", "B", "B", "B", "B", "B", "N", "B", "N", "N", "B", "N", "N", "B", "N", "N", "N", "N", "N", "N", "B", "B", "B", "B", "B", "N", "B", "N", "N", "N", "N", "N", "N", "B", "B", "B", "B", "B", "B", "N", "N", "N", "N", "N", "N", "B", "B", "B", "B", "B", "B", "N", "N", "N", "N", "N", "N", "B", "B", "B", "B", "B", "B", "N", "N", "N", "N", "N", "N", "B", "B", "B", "B", "B", "B", "N", "N", "N", "N", "N", "N", "B", "B", "B", "B", "B", "B", "N", "N", "N", "N", "N", "N", "B", "B", "B", "B", "B", "B", "B", "B", "B", "N", "N", "N", "N", "B", "N", "B", "B", "N", "B", "B", "N", "N", "B", "N", "B", "B", "N", "N", "N", "B", "B", "B", "B", "N", "N", "N", "B", "N", "N", "B", "B", "N", "B", "B", "B", "N", "N", "B", "B", "N", "N", "N", "N", "B", "N", "Zr", "Zr", "Zr", "Zr", "Ga", "Ga", "Zr", "Zr", "Ga", "Ga", "Zr", "Zr", "Zr", "Zr", "Ga", "Ga", "Zr", "Zr", "Ga", "Ga", "Zr", "Zr", "Zr", "Zr", "Ga", "Ga"], "cartesian_positions_angstrom": [[-3.141, 4.797, -13.918], [-7.07, 4.8, -13.923], [-3.245, 0.352, -13.123], [-6.967, 0.351, -13.118], [-1.273, 2.493, -12.831], [-5.109, 2.528, -12.791], [-5.103, 6.022, -11.717], [-1.277, 6.374, -11.613], [-3.085, 4.126, -11.232], [-7.132, 4.128, -11.233], [-2.572, 2.654, -9.611], [-7.649, 2.653, -9.61], [-5.11, 2.597, -9.611], [-5.11, 6.31, -9.556], [-3.801, 5.486, -9.583], [-6.419, 5.488, -9.584], [-0.037, 6.33, -9.534], [-2.518, 6.328, -9.535], [-1.278, 1.978, -9.375], [-1.277, 5.479, -9.455], [-3.845, 1.937, -9.356], [-6.375, 1.937, -9.356], [-6.39, 4.5, -8.324], [-5.109, 7.212, -8.348], [-3.829, 4.5, -8.324], [-6.391, 0.886, -8.314], [-1.278, 0.925, -8.313], [-2.542, 0.003, -8.339], [-3.828, 0.887, -8.315], [-0.013, 0.004, -8.34], [-5.11, 3.638, -8.337], [-1.278, 4.477, -8.299], [-7.657, 3.628, -8.292], [-2.563, 3.627, -8.292], [-5.11, 2.709, -7.029], [-5.111, 6.318, -7.034], [0.003, 2.709, -7.013], [-0.004, 6.322, -7.025], [-2.553, 6.322, -7.024], [-6.387, 5.419, -7.036], [-3.834, 5.418, -7.036], [-2.558, 2.71, -7.012], [-1.278, 1.816, -6.998], [-6.385, 1.808, -7.001], [-3.836, 1.809, -7.003], [-1.278, 5.42, -7.014], [-2.555, -0.008, -5.75], [-0.002, -0.009, -5.751], [-5.11, -0.01, -5.755], [-3.833, 0.899, -5.75], [-5.111, 3.616, -5.749], [-6.387, 4.517, -5.749], [-1.278, 0.902, -5.747], [-2.561, 3.616, -5.737], [-3.835, 4.516, -5.749], [-6.388, 0.897, -5.748], [0.004, 3.616, -5.737], [-1.279, 4.51, -5.745], [-2.559, 2.706, -4.468], [-2.555, 6.322, -4.469], [-7.667, 6.323, -4.469], [-5.111, 6.322, -4.471], [-5.11, 2.711, -4.472], [-1.278, 1.806, -4.466], [-3.837, 1.804, -4.468], [-3.833, 5.419, -4.471], [-6.388, 5.42, -4.471], [-6.384, 1.804, -4.468], [0.003, 2.706, -4.468], [-1.278, 5.417, -4.47], [-1.278, 4.517, -3.194], [-1.278, 0.903, -3.194], [-6.387, 4.517, -3.194], [-6.387, 0.903, -3.194], [-3.832, 4.517, -3.194], [-3.832, 0.903, -3.194], [0.0, 0.0, -3.194], [0.0, 3.613, -3.194], [-5.11, 0.0, -3.194], [-5.11, 3.613, -3.194], [-2.555, 0.0, -3.194], [-2.555, 3.613, -3.194], [0.0, 6.323, -1.916], [0.0, 2.71, -1.916], [-5.11, 6.323, -1.916], [-5.11, 2.71, -1.916], [-2.555, 6.323, -1.916], [-2.555, 2.71, -1.916], [-6.387, 1.807, -1.916], [-6.387, 5.42, -1.916], [-3.832, 1.807, -1.916], [-3.832, 5.42, -1.916], [-1.278, 1.807, -1.916], [-1.278, 5.42, -1.916], [-6.387, 0.903, -0.639], [-6.387, 4.517, -0.639], [-3.832, 0.903, -0.639], [-3.832, 4.517, -0.639], [-1.278, 0.903, -0.639], [-1.278, 4.517, -0.639], [-5.11, 3.613, -0.639], [-5.11, 7.227, -0.639], [-2.555, 3.613, -0.639], [-2.555, 7.227, -0.639], [0.0, 3.613, -0.639], [0.0, 7.227, -0.639], [-5.11, 2.71, 0.639], [-5.11, 6.323, 0.639], [-2.555, 2.71, 0.639], [-2.555, 6.323, 0.639], [-7.665, 2.71, 0.639], [-7.665, 6.323, 0.639], [-3.832, 5.42, 0.639], [-3.832, 1.807, 0.639], [-1.278, 5.42, 0.639], [-1.278, 1.807, 0.639], [-6.387, 5.42, 0.639], [-6.387, 1.807, 0.639], [-3.832, 4.517, 1.916], [-3.832, 0.903, 1.916], [-1.278, 4.517, 1.916], [-1.278, 0.903, 1.916], [-6.387, 4.517, 1.916], [-6.387, 0.903, 1.916], [-2.555, 0.0, 1.916], [-2.555, 3.613, 1.916], [0.0, 0.0, 1.916], [0.0, 3.613, 1.916], [-5.11, 0.0, 1.916], [-5.11, 3.613, 1.916], [-2.555, 6.323, 3.194], [-2.555, 2.71, 3.194], [0.0, 6.323, 3.194], [0.0, 2.71, 3.194], [-5.11, 6.323, 3.194], [-5.11, 2.71, 3.194], [-1.278, 1.807, 3.194], [-1.278, 5.42, 3.194], [-6.387, 1.807, 3.194], [-6.387, 5.42, 3.194], [-3.832, 1.807, 3.194], [-3.832, 5.42, 3.194], [-7.663, 3.617, 4.468], [-2.555, 3.62, 4.469], [-5.113, 3.618, 4.467], [-1.276, 4.518, 4.47], [-3.835, 4.519, 4.47], [-3.833, 0.901, 4.47], [-6.388, 0.903, 4.469], [-5.113, -0.004, 4.473], [-1.276, 0.902, 4.471], [-7.663, -0.005, 4.475], [-2.554, -0.002, 4.476], [-6.388, 4.52, 4.476], [-3.833, 1.816, 5.729], [-6.388, 1.816, 5.73], [-7.664, 2.718, 5.736], [-5.114, 2.719, 5.734], [-1.28, 1.816, 5.73], [-2.557, 2.717, 5.74], [-1.275, 5.428, 5.753], [-3.833, 5.428, 5.754], [-5.107, 6.332, 5.747], [0.001, 6.328, 5.749], [-2.554, 6.321, 5.752], [-6.384, 5.429, 5.774], [-5.118, 3.642, 7.02], [-7.656, 3.646, 7.018], [-2.556, 3.642, 7.034], [-3.836, 4.511, 7.044], [-3.821, 0.887, 7.027], [-1.276, 4.512, 7.046], [-5.108, 0.002, 7.049], [-1.289, 0.884, 7.027], [-6.386, 0.894, 7.038], [0.0, 0.001, 7.05], [-2.556, -0.017, 7.07], [-6.385, 4.523, 7.073], [-6.389, 1.898, 8.156], [-3.817, 1.876, 8.142], [-1.291, 1.873, 8.142], [-0.004, 2.647, 8.209], [-5.108, 2.644, 8.211], [-3.826, 5.509, 8.282], [-1.284, 5.51, 8.285], [-5.096, 6.352, 8.266], [-2.553, 2.705, 8.283], [-0.012, 6.351, 8.268], [-2.555, 6.311, 8.317], [-6.386, 5.524, 8.432], [-6.386, 4.911, 9.925], [-0.784, 3.493, 10.003], [-4.329, 3.493, 10.006], [-4.528, 6.639, 10.383], [-0.578, 6.638, 10.387], [-6.384, 1.616, 11.02], [-2.554, 1.588, 11.005], [-6.391, 4.36, 12.021], [-2.546, 4.32, 12.167], [-2.555, 7.098, 12.751], [-6.382, 7.102, 12.796], [-4.461, 2.039, 13.221], [-0.646, 2.032, 13.214], [-4.476, 5.622, 14.264], [-0.628, 5.622, 14.259], [-6.387, 3.456, 14.724], [-2.548, 3.41, 14.781], [-6.405, 0.718, 15.529], [-2.533, 0.675, 15.526], [-6.394, 5.247, 16.469], [-2.541, 5.23, 16.474], [-4.475, 3.096, 16.898], [-0.63, 3.065, 16.908], [-4.464, 6.684, 17.86], [-0.636, 6.7, 17.907], [-6.367, 1.601, 18.254], [-2.566, 1.6, 18.247]]}}], "notes_on_the_results": {"notes": ["the search could add or remove atoms at the chemical potentials given, as if from a reservoir, and the interface energy includes what that gained; had the two crystals been their only source, with pure elements left over, the same cells would give 3.19 J/m², or less if those elements reacted in turn"]}, "run_times": ["structure search with the learned potential PET-MAD, 4 runs (202 to 217 atoms): 1,003 to 1,264 s each on 16 vCPUs (AMD EPYC).", "r²SCAN relaxation in our DFT code, 3 runs (205 to 217 atoms): 415 to 744 s each on 16 vCPUs (AMD EPYC, Intel Xeon).", "r²SCAN single point in our DFT code (205 atoms): 1,144 s on 16 vCPUs (Intel Xeon).", "r²SCAN single point in our DFT code, 2 runs (214 to 217 atoms): 168 to 171 s each on 16 vCPUs (Intel Xeon)."]}